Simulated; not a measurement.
{"formula": "Tm2S3", "space_group": "Ia-3", "property": "relaxed structure and ground state", "method": {"name": "r²SCAN+rVV10", "program": "our DFT code", "in_general": "The crystal is relaxed with density functional theory in our DFT code, a plane-wave PAW code, using r²SCAN+rVV10, with spin. That is r²SCAN, a meta-GGA functional, with the nonlocal rVV10 term for dispersion forces. DFT starts from a learned potential's guess (PET-MAD or PET-OMat) where that lies near the starting structure, and from the starting structure too where the guess goes far. A few collinear magnetic orders are tried wherever a moment survives, and the relaxation keeps the starting symmetry unless such an order lowers it. All this is at 0 K, for perfectly ordered crystals, without zero-point energy, spin–orbit coupling or a Hubbard U.", "caveats": ["Tm's empty 4f level may really lie below the conduction band, and narrow the gap.", "Holding 4f in the core leaves false steps in formation energy. Beyond La's own error against measurement, our sesquioxides in plain r²SCAN are bound too weakly by 0.4 eV for each Pr, 0.25 for Nd and 0.1 for Sm, and too strongly by up to 0.1 for Tb to Er and 0.2 for Tm.", "The steps are smaller in alloys. The energy above competing phases mostly cancels these steps. A frozen 4f shell overstates the lanthanides' contraction. In our r²SCAN tests against measured cells, insulators' volumes were typically 2% too large with Pr or Nd and 1 to 2% too small with Dy to Tm, against 0.5% too large with Y, La or Lu.", "Our PAW files hold the 4f electrons of Tm in the core, as those of a trivalent ion, so its 4f moments and levels are left out unless a method treats that shell by name."]}, "notes": ["Tm is calculated as trivalent, with its 4f electrons held in the core, so their moment and levels are left out. Its PAW file is pslibrary's, regenerated by Quantum ESPRESSO 7.5's atomic code with an added f projector that was set by agreement with VASP.", "Holding 4f in the core leaves false steps in formation energy. Beyond La's own error against measurement, our sesquioxides in plain r²SCAN are bound too weakly by 0.4 eV for each Pr, 0.25 for Nd and 0.1 for Sm, and too strongly by up to 0.1 for Tb to Er and 0.2 for Tm. Gd's and Lu's, with 4f in the valence, are 0.15 and 0.2 too weak on that scale. The steps are smaller in alloys. The energy above competing phases mostly cancels these steps. A frozen 4f shell overstates the lanthanides' contraction. In our r²SCAN tests against measured cells, insulators' volumes were typically 2% too large with Pr or Nd and 1 to 2% too small with Dy to Tm, against 0.5% too large with Y, La or Lu. Tm's empty 4f level may really lie below the conduction band, and narrow the gap."], "structure": {"cell": {"a": 12.438}, "sites": [["Tm", "8a", 0, 0, 0], ["Tm", "24d", 0.2984, 0, 0.25], ["S", "48e", 0.0888, 0.1439, 0.6334]], "relaxed_in": "r²SCAN+rVV10", "starting_structure": "a measured one from the Crystallography Open Database", "before_relaxation": {"space_group": "Ia-3", "cell": {"a": 12.489}, "sites": [["Tm", "8a", 0, 0, 0], ["Tm", "24d", 0.2978, 0, 0.25], ["S", "48e", 0.0891, 0.1438, 0.6334]]}}, "values": {"volume_Å3_per_atom": 24.05, "density_g_per_cm3": 5.99, "band_gap_eV": 2.57, "least_direct_gap_eV": 2.57, "magnetic_order_without_4f_moments": "none"}, "measured": ["Measured at an unlisted temperature: a = 12.489 Å (Zhurnal Neorganicheskoi Khimii 35, 869, 1990; COD 1537163). The relaxed volume is 1.2% smaller. In the measured cell, the relaxed fractional coordinates put every atom within 0.01 Å of its measured place."], "notes_on_the_results": {"notes": ["Relaxed Tm₂S₃: space group Ia-3, 40 atoms in the primitive cell, 24.05 Å³ per atom, 5.99 g/cm³", "Neighbours: Tm1 has 6 S at 2.68 Å [TmS₆ octahedron, angles 83 to 97°]. Tm2 has 6 S (2 at 2.68 and 4 at 2.70 Å). S has 4 Tm (2 at 2.68 and 2 at 2.70 Å). The shortest Tm–Tm distance is 3.99 Å.", "Formation energy: −2.416 eV per atom, from hcp Tm (space group P6_3/mmc; taken without spin, though weak 5d moments would lower it by about 25 meV per atom) and orthorhombic S₈ (space group Fddd).", "Magnetism: no moments survive from a start with parallel spins. Tm's 4f moment is left out, since its 4f electrons are held in the core.", "Band gap (r²SCAN+rVV10): 2.57 eV, direct, at Γ."]}, "run_times": {"this_calculation": ["The learned potential PET-OMat, first guess at the structure, which DFT may not use (40 atoms): 7 s on 4 vCPUs (Intel Xeon).", "Our DFT code, r²SCAN+rVV10 single point, 2 runs (40 atoms): 11 s (4×4×4 k-mesh) and 12 s (3×3×3 k-mesh, spin-polarised) on 16 vCPUs (AMD EPYC).", "Our DFT code, r²SCAN+rVV10 relaxation (40 atoms, 3×3×3 k-mesh, 4 steps): 11 s on 16 vCPUs (AMD EPYC).", "Our DFT code, r²SCAN+rVV10 single point with band energies, 2 runs (40 atoms, 3×3×3 k-mesh): 7 s (bands at 2 k-points) and 10 s (bands at 8 k-points) on 16 vCPUs (AMD EPYC).", "Together these used 14 vCPU-minutes."]}}